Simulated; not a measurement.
{"formula": "CrCoRuAl", "space_group": "F-43m", "property": "relaxed structure and formation energy", "method": {"name": "r²SCAN", "program": "dft", "known_error": "On alloys and other crystals with few anions or none in our tests, it missed measured formation enthalpies by 0.05 eV per atom and volumes by 1.5% on average. Its competing phases and elements may have used any of our builds. Put on one zero, their energies agreed within 0.13 meV per atom in nine of ten, but about one magnetic run in fifty ended in another state."}, "notes": ["A learned potential took the relaxation's first steps, and DFT finished it. No distortion of lower symmetry was looked for, except any that an order of spins or orbitals brings, so the crystal may be unstable against one.", "The hull is built from a list of measured and predicted phases of these elements, in the same method. Most of those were relaxed by a learned potential and then loosely by DFT, which in a few left the potential's cell as it was.", "In our tests the cohesive energies of 22 transition metals missed by 0.4 eV per atom on average, and a compound carries its elements' errors in proportion.", "Our list of phases has no other structure of this formula, so none was compared.", "r²SCAN puts the magnetic metals Cr, Fe and Co too low in energy beside many of their compounds, so one that has been made can seem unstable, most of all where that element is among its competing phases. In our tests, the formation energies of CoSb, Co₂P, Zr₂Co, HfCo₂, FeGe, FeSi and Cr₃Si lay about 0.1 to 0.2 eV per atom above measured ones, but those of Pt's alloys with Cr or Fe (CrPt₃, FePt, FePt₃ and Fe₃Pt) lay about as far below.", "Its gap is called direct or indirect in the zone of the magnetic cell, which is twice as large as the crystal's primitive cell and folds its bands.", "r²SCAN can choose the wrong magnetic order, or give one to a crystal that really has none."], "caution": "Some of these results are doubtful; see the notes after them.", "structure": {"cell": {"a": 5.839}, "sites": [["Cr", "4a", 0, 0, 0], ["Co", "4c", 0.25, 0.25, 0.25], ["Ru", "4d", 0.75, 0.75, 0.75], ["Al", "4b", 0.5, 0.5, 0.5]], "relaxed_in": "r²SCAN", "before_relaxation": {"source": "a calculated one from the Open Quantum Materials Database", "space_group": "F-43m", "cell": {"a": 5.834}, "sites": [["Cr", "4a", 0, 0, 0], ["Co", "4c", 0.25, 0.25, 0.25], ["Ru", "4d", 0.75, 0.75, 0.75], ["Al", "4b", 0.5, 0.5, 0.5]]}}, "values": {"formation_energy_eV_per_atom": -0.293, "energy_above_hull_meV_per_atom": 63, "cohesive_energy_eV_per_atom": 4.82, "band_gap_eV": 0.17, "gap_is_direct": true, "least_direct_gap_eV": 0.17, "density_g_per_cm3": 7.97, "volume_Å3_per_atom": 12.45, "magnetic_order": "antiferromagnetic", "kind_of_order_is_decided_in_this_method": true, "net_moment_μB_per_formula_unit": 0.0, "dimensions_of_bonding": 3, "is_polar": false, "nearest_neighbours_Å": {"Co–Al": 2.53, "Cr–Co": 2.53, "Cr–Ru": 2.53}, "neighbours": {"Cr": "4 Co at 2.53 Å, 4 Ru at 2.53 Å and 6 Al at 2.92 Å", "Co": "4 Cr at 2.53 Å, 4 Al at 2.53 Å and 6 Ru at 2.92 Å", "Ru": "4 Cr at 2.53 Å, 4 Al at 2.53 Å and 6 Co at 2.92 Å", "Al": "4 Co at 2.53 Å, 4 Ru at 2.53 Å and 6 Cr at 2.92 Å"}, "lowest_mixture_of_other_formulas": [{"formula": "RuAl", "space_group": "Pm-3m", "share_of_atoms": 0.5, "formation_energy_eV_per_atom": -0.712, "structure_is_from": "the Materials Project"}, {"formula": "Co", "share_of_atoms": 0.25}, {"formula": "Cr", "share_of_atoms": 0.25}], "energy_above_that_mixture_meV_per_atom": 63}, "notes_on_the_results": {"notes": ["The formation energy is relative to antiferromagnetic bcc Cr, ferromagnetic fcc Co (lower in r²SCAN than its usual form), hcp Ru and fcc Al.", "In its magnetic order, a distortion shifts atoms by up to 0.02 Å, which is averaged out in the structure that is given.", "Calculated moments can open a gap as narrow as this crystal's in one that is really a metal, as r²SCAN's do in TaSe₂, though a real gap may also be wider."]}, "run_times": {"relaxation_and_ground_state": ["The learned potential PET-OMat, first guess at the structure, which DFT may not use (4 atoms): 10 s on 4 vCPUs (AMD EPYC).", "r²SCAN single point, 5 runs (spin-polarised): from 9 s (4 atoms, 6×6×6 k-mesh) to 1.9 min (8 atoms, 512 k-points, light settings) on 4 vCPUs (AMD EPYC), summing to 3.0 min.", "r²SCAN relaxation, 2 runs (spin-polarised): 12 s (4 atoms, 9×9×9 k-mesh, 4 steps) and 20 s (8 atoms, 196 k-points, 5 steps) on 4 vCPUs (AMD EPYC).", "r²SCAN relaxation (4 atoms, 16×16×16 k-mesh, spin-polarised, 2 steps): 9 s on 16 vCPUs (AMD EPYC).", "r²SCAN single point, 12 runs: from 5 s (4 atoms, 1,024 k-points, light settings) to 28 s (16 atoms, 256 k-points, spin-polarised, light settings) on 4 vCPUs (AMD EPYC), summing to 3.1 min.", "r²SCAN single point, 3 runs (spin-polarised): from 13 s to 24 s (both of those: 16 atoms, 256 k-points, light settings) on 16 vCPUs (AMD EPYC), summing to 56 s.", "r²SCAN relaxation (8 atoms, 196 k-points, spin-polarised, 10 steps): 65 s on 16 vCPUs (AMD EPYC).", "r²SCAN single point with band energies (8 atoms, 392 k-points, bands at 150 k-points, spin-polarised): 11 s on 16 vCPUs (AMD EPYC).", "r²SCAN single point with band energies, 2 runs (8 atoms, 392 k-points, spin-polarised): 16 s (bands at 12 k-points) and 28 s (bands at 32 k-points) on 4 vCPUs (AMD EPYC).", "Together these used 68 vCPU-minutes."]}}